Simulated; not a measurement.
{"formula": "Sr3Th2PuAs6", "space_group": "C2/m", "property": "relaxed structure and formation energy", "method": {"name": "r²SCAN+rVV10", "program": "dft", "known_error": "On compounds of Pa to Cm in our tests, with or without rVV10, it missed over 50 measured formation enthalpies by 0.07 to 0.08 eV per atom and 147 volumes by 2.2% on average."}, "notes": ["A learned potential took the relaxation's first steps, and DFT finished it. No distortion of lower symmetry was looked for, except any that an order of spins or orbitals brings, so the crystal may be unstable against one.", "The values with spin–orbit coupling rest on a further run, with no atom moved and the spins started along c. All the others leave it out. With Pa to Cm we haven't tested the coupling's effect on the formation energy against measurement, and it can differ much between functionals and between programs.", "The hull is built from a list of measured and predicted phases of these elements, in the same method. Most of those were relaxed by a learned potential and then loosely by DFT, which in a few left the potential's cell as it was.", "In our tests the cohesive energies of Th to Cm missed by up to 1 eV per atom.", "The density takes Pu's mass number as 244.", "A label such as Sr1 counts that element's sites, in the structure's order.", "Our list of phases has no other structure of this formula, so none was compared.", "A partly filled 5f shell has several states in r²SCAN, and a calculation can end in one that is up to 0.1 eV per atom above the lowest, with another gap and another ranking of the magnetic orders.", "The moments on plutonium are the spins alone, without the orbital moment, which opposes the spin and is usually as large or larger. The real moments on plutonium, and their order, may be quite different, or they may vanish. With five 5f electrons plutonium's real moment is about 1 μB at most, and with six it is zero, so a larger spin here doesn't mean a larger real moment.", "Thorium and plutonium have no stable isotopes, so this crystal is radioactive.", "Its gap is called direct or indirect in the zone of the magnetic cell, which is twice as large as the crystal's primitive cell and folds its bands.", "r²SCAN+rVV10 can choose the wrong magnetic order, or give one to a crystal that really has none."], "caution": "Some of these results are doubtful; see the notes after them.", "values": {"formation_energy_eV_per_atom": -1.512, "energy_above_hull_meV_per_atom": 6, "cohesive_energy_eV_per_atom": 4.9, "band_gap_eV": 0.28, "gap_is_direct": false, "least_direct_gap_eV": 0.43, "density_g_per_cm3": 6.82, "volume_Å3_per_atom": 28.84, "magnetic_order": "antiferromagnetic", "kind_of_order_is_decided_in_this_method": true, "net_moment_μB_per_formula_unit": 0.0, "formation_energy_with_spin_orbit_eV_per_atom": -1.52, "band_gap_with_spin_orbit_eV": 0.22, "dimensions_of_bonding": 3, "is_polar": false, "nearest_neighbours_Å": {"Pu–As": 2.93, "Th–As": 2.98, "Sr–As": 3.16}, "neighbours": {"Sr1": "6 As (4 at 3.16 and 2 at 3.21 Å) [SrAs₆ octahedron, angles 85 to 95°]", "Sr2": "6 As (4 at 3.16 and 2 at 3.20 Å) [SrAs₆ octahedron, angles 84 to 95°]", "Th": "6 As (4 at 2.98 and 2 at 2.99 Å) [ThAs₆ octahedron, angles 85 to 94°]", "Pu": "6 As at 2.93 Å [PuAs₆ octahedron]", "As1": "1 Pu at 2.93 Å, 2 Th at 2.98 Å and 3 Sr (2 at 3.16 and 1 at 3.21 Å)", "As2": "1 Pu at 2.93 Å, 2 Th at 2.98 and 2.99 Å and 3 Sr (2 at 3.16 and 1 at 3.20 Å)"}, "lowest_mixture_of_other_formulas": [{"formula": "SrThAs2", "space_group": "R-3m", "share_of_atoms": 0.667, "formation_energy_eV_per_atom": -1.611, "structure_is_from": "Alexandria"}, {"formula": "SrAs", "space_group": "P-62m", "share_of_atoms": 0.167, "formation_energy_eV_per_atom": -1.297, "structure_is_from": "the Materials Project"}, {"formula": "PuAs", "space_group": "Fm-3m", "share_of_atoms": 0.167, "formation_energy_eV_per_atom": -1.369, "structure_is_from": "the Materials Project"}], "energy_above_that_mixture_meV_per_atom": 6}, "structure": {"cell": {"a": 7.475, "b": 12.963, "c": 7.567, "beta": 109.28}, "sites": [["Sr", "2a", 0, 0, 0], ["Sr", "4g", 0, 0.3327, 0], ["Th", "4h", 0, 0.1665, 0.5], ["Pu", "2d", 0, 0.5, 0.5], ["As", "4i", 0.2473, 0, 0.7249], ["As", "8j", 0.2389, 0.3358, 0.7252]], "relaxed_in": "r²SCAN+rVV10", "before_relaxation": {"source": "a calculated one from the Alexandria database", "space_group": "C2/m", "cell": {"a": 7.52, "b": 13.022, "c": 7.607, "beta": 109.24}, "sites": [["Sr", "2a", 0, 0, 0], ["Sr", "4g", 0, 0.3324, 0], ["Th", "4h", 0, 0.1664, 0.5], ["Pu", "2d", 0, 0.5, 0.5], ["As", "4i", 0.2472, 0, 0.7233], ["As", "8j", 0.2382, 0.3362, 0.7234]]}}, "notes_on_the_results": {"notes": ["Through its 6 As, each Sr shares edges with 6 Sr, 4 Th and 2 Pu, and corners with 4 Th and 2 Pu. Through its 6 As, Th shares edges with 6 Sr, 3 Th and 3 Pu, and corners with 6 Sr. Through its 6 As, Pu shares edges with 6 Sr and 6 Th, and corners with 6 Sr.", "The formation energy is relative to fcc Sr (ferromagnetic in r²SCAN+rVV10, unlike the real metal; the moments lower that metal by about 8 meV per Sr atom), fcc Th, distorted δ-Pu (not its usual form, antiferromagnetic in r²SCAN+rVV10, unlike the real metal) and grey As.", "Spin–orbit coupling changes the gap by at most a third, and on average narrows the direct gaps by under a third of the least one, so the bands are taken not to be inverted by it. Its band edges weren't searched for again with spin–orbit coupling, so its gap with that may be too wide.", "In r²SCAN+rVV10, a gap as narrow as this crystal's is often half the real one, or less."]}, "run_times": {"relaxation_and_ground_state": ["The learned potential PET-OMat, first guess at the structure, which DFT may not use (12 atoms): 8 s on 4 vCPUs (AMD EPYC).", "r²SCAN+rVV10 single point, 6 runs (12 atoms, spin-polarised): from 99 s (42 k-points, light settings) to 3.8 min (3×3×3 k-mesh) on 4 vCPUs (Intel Xeon), summing to 14 min.", "r²SCAN+rVV10 single point, 8 runs (spin-polarised): from 40 s (24 atoms, 21 k-points, light settings) to 2.9 min (12 atoms, 180 k-points) on 16 vCPUs, summing to 12 min.", "r²SCAN+rVV10 single point, 3 runs (24 atoms, spin-polarised): from 7.0 min (75 k-points) to 14 min (90 k-points) on 32 vCPUs, summing to 31 min.", "r²SCAN+rVV10 relaxation, with its SCF unconverged, 2 runs (spin-polarised): 3.2 min (12 atoms, 63 k-points) and 5.2 min (24 atoms, 32 k-points) on 16 vCPUs (Intel Xeon).", "r²SCAN+rVV10 relaxation (12 atoms, 63 k-points, spin-polarised, 4 steps): 11 min on 16 vCPUs (Intel Xeon).", "r²SCAN+rVV10 relaxation (24 atoms, 32 k-points, spin-polarised, 4 steps): 30 min on 32 vCPUs (Intel Xeon).", "r²SCAN+rVV10 single point with band energies, 3 runs (24 atoms, 90 k-points, spin-polarised): from 13 min (bands at 15 k-points) to 17 min (bands at 96 k-points) on 32 vCPUs (Intel Xeon), summing to 45 min.", "r²SCAN+rVV10 single point with band energies (24 atoms, 24 k-points, bands at 14 k-points, spin-polarised): 3.7 min on 16 vCPUs (AMD EPYC).", "r²SCAN+rVV10+SOC single point with band energies, with its SCF unconverged (24 atoms, 24 k-points, bands at 14 k-points): 43 min on 16 vCPUs (Intel Xeon).", "r²SCAN+rVV10+SOC single point with band energies (24 atoms, 24 k-points, bands at 14 k-points): 76 min on 32 vCPUs (Intel Xeon).", "Together these used 119 vCPU-hours."]}}